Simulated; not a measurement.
{"formula": "Rb2Rh3S4", "space_group": "Fmmm", "property": "altermagnetism and spin splitting", "method": {"name": "r²SCAN", "program": "dft", "known_error": "Its classing of a given order agreed with a second analysis for all 137 antiferromagnets in our tests, so it is as sure as the calculated order and structure."}, "notes": ["These values belong to the calculated collinear order, which may well not be the real one, and another order would have others.", "The remaining notes are on the crystal's structure and ground state.", "r²SCAN can choose the wrong magnetic order, or give one to a crystal that really has none."], "caution": "The crystal's structure or ground state is in some doubt; see the notes after the results.", "values": {"is_altermagnet": false, "largest_spin_moment_within_a_sphere_μB": 0.71}, "structure": {"cell": {"a": 6.011, "b": 10.294, "c": 13.989}, "sites": [["Rb", "8i", 0, 0, 0.342], ["Rh", "4a", 0, 0, 0], ["Rh", "8e", 0.25, 0.25, 0], ["S", "16m", 0, 0.1669, 0.1123]], "relaxed_in": "r²SCAN", "starting_structure": "a calculated one from the Alexandria database"}, "ground_state": {"method": "r²SCAN", "program": "dft", "energy_above_hull_meV_per_atom": 0, "magnetic_order": "antiferromagnetic", "kind_of_order_is_decided_in_this_method": false}, "notes_on_the_results": {"notes": ["In the calculated order, spins are parallel out to 6.01 Å, and opposed in all of the Rh2–Rh2 pairs at 6.99 Å and in all of the Rh1–Rh2 pairs at 7.60 Å. An element's sites are numbered as they come in the structure. The real crystal's pattern can be another.", "It isn't an altermagnet, since a translation takes one spin's atoms to the other's, which makes the two spins' bands the same at every k-point. None of the orders that were searched is one.", "The remaining notes are on the crystal's structure and ground state.", "The magnetic order is undecided, since the lowest states are too close to rank with confidence.", "Calculated moments can open a gap as narrow as this crystal's in one that is really a metal, as r²SCAN's do in TaSe₂, though a real gap may also be wider.", "The ground state leaves out spin–orbit coupling, which is strong on Rh, and can change or remove the moments, and with them the order and any gap."]}}